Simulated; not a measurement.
{"formula": "YRhGe2", "space_group": "Immm", "property": "surface energy and work function", "of": {"face": "(0 0 1)", "terminations": ["2 Y, with 2 Ge at 1.24 Å beneath it as cut", "2 Ge, with 2 Rh at 1.09 Å beneath it as cut"]}, "method": {"name": "r²SCAN on a slab", "program": "dft", "known_error": "In our r²SCAN tests, work functions were 0.2 eV too low on average and up to 0.7 (37 faces of 16 crystals), and five elements' mean surface energies within 21% of measurement; compounds' are untested."}, "notes": ["The surface stress is rough: in our test on one face of a metal, it went from 0.8 to 1.9 N/m with the mesh and the thickness.", "The cut breaks 26.4 Y–Ge (3.23 to 3.40 Å), 10.6 Y–Rh (3.17 Å) and 5.3 Ge–Ge (2.46 to 2.50 Å) bonds per nm², for the two new faces together.", "The slab's two sides differ, so its energy and stress are their means, and any pair of numbers is in the order of the terminations.", "The slab is bare and stoichiometric. A learned potential (PET-OMat) chose its cut and starting positions, from which r²SCAN relaxed it, with its middle held. A reconstruction may have been missed, and no other thickness was tried."], "caution": "The crystal's structure or ground state is in some doubt; see the notes after the results.", "structure": {"cell": {"a": 4.271, "b": 8.854, "c": 15.916}, "sites": [["Y", "4g", 0, 0.2364, 0], ["Y", "4i", 0, 0, 0.206], ["Rh", "8l", 0, 0.2481, 0.3534], ["Ge", "4i", 0, 0, 0.4214], ["Ge", "4j", 0.5, 0, 0.0773], ["Ge", "8l", 0, 0.3464, 0.1983]], "relaxed_in": "r²SCAN", "starting_structure": "a calculated one from the Open Quantum Materials Database", "slab": {"atoms": 32, "thickness_A": 15.9, "surface_cell": {"a": 4.27, "b": 8.85, "gamma": 90.0}}}, "values": {"mean_surface_energy_J_per_m2": 1.37, "work_function_eV": [2.48, 4.71], "mean_tensile_surface_stress_averaged_over_directions_N_per_m": 0.2, "outer_atoms_move_out_from_slab_middle_A": [{"Y": -0.42}, {"Ge": {"least": -0.24, "greatest": -0.11}}]}, "ground_state": {"method": "r²SCAN", "program": "dft", "energy_above_hull_meV_per_atom": 0, "magnetic_order": "none"}, "notes_on_the_results": {"notes": ["Another cut of this face gives 1.3 J/m².", "The remaining notes are on the crystal's structure and ground state.", "Learned potentials relaxed some other structures of this formula and put them higher, and DFT didn't calculate them, so one may still be lower."]}, "run_times": {"this_property": ["The learned potential PET-OMat, first guess at the structure, which DFT may not use (16 atoms): 6 s on 4 vCPUs (Intel Xeon).", "The learned potential PET-OMat, screening and relaxations of candidate slabs, 3 runs (at most 112 atoms): from 54 s (1 face) to 5.9 min (14 faces) on 16 vCPUs (AMD EPYC), summing to 8.2 min.", "r²SCAN relaxation in a fixed cell, 3 runs (cell with vacuum, 6 steps): from 83 s (64 atoms, 25 k-points) to 92 s (80 atoms, 15 k-points) on 16 vCPUs, summing to 4.3 min.", "r²SCAN relaxation in a fixed cell (32 atoms, 45 k-points, cell with vacuum, 5 steps): 2.8 min on 4 vCPUs (Intel Xeon 6975P-C).", "r²SCAN single point, 4 runs: from 1.9 min (80 atoms, 28 k-points, cell with vacuum) to 3.2 min (32 atoms, 441 k-points) on 16 vCPUs, summing to 8.9 min.", "r²SCAN single point, 4 runs: from 2.2 min (32 atoms, 91 k-points, cell with vacuum) to 9.6 min (64 atoms, 49 k-points, cell with vacuum) on 4 vCPUs, summing to 19 min.", "Together these used 7.2 vCPU-hours.", "These runs were for 4 cuts of its faces together."]}}